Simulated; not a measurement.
{"formula": "ZrTiSi2", "space_group": "Pmn2_1", "property": "electric field gradients and quadrupole couplings", "method": {"name": "r²SCAN", "program": "dft", "known_error": "In our tests on 74 crystals, 83 quadrupole couplings of various elements lay typically 10% from the measured ones, and within 25% four times in five, though small ones can be far off."}, "notes": ["The gradients are for atoms at rest. Vzz is the tensor's principal value of largest size. A coupling is the size of eQVzz/h, for the isotope's tabulated quadrupole moment Q (Stone, IAEA, INDC(NDS)-0833, 2021). A site's number counts its element's sites in the structure's order."], "caution": "Some of these results are doubtful; see the notes after them.", "values": {"sites": {"Zr": {"Vzz_1e21_V_per_m2": -2.6, "asymmetry": 0.65, "isotope": "91Zr", "quadrupole_coupling_size_MHz": 11.1, "highest_NQR_line_MHz": 3.11}, "Ti": {"Vzz_1e21_V_per_m2": -1.24, "asymmetry": 0.16, "Vzz_axis": "at 46° to its shortest bond (to Si)", "isotope": "49Ti", "quadrupole_coupling_size_MHz": 7.41, "highest_NQR_line_MHz": 1.58}, "Si1": {"Vzz_1e21_V_per_m2": -1.44, "asymmetry": 0.19}, "Si2": {"Vzz_1e21_V_per_m2": -1.69, "asymmetry": 0.56}}}, "structure": {"cell": {"a": 3.713, "b": 6.755, "c": 5.173}, "sites": [["Zr", "2a", 0, 0.076, 0], ["Ti", "2a", 0, 0.5744, 0.2479], ["Si", "2a", 0, 0.2224, 0.5145], ["Si", "2a", 0, 0.6907, 0.7339]], "relaxed_in": "r²SCAN", "starting_structure": "a calculated one from the Open Quantum Materials Database"}, "ground_state": {"method": "r²SCAN", "program": "dft", "energy_above_hull_meV_per_atom": 20, "magnetic_order": "none"}, "notes_on_the_results": {"notes": ["At Zr, Si1 and Si2, a coarser mesh of k-points may change the gradient by up to a quarter, or by 0.04 × 10²¹ V/m² where it is small."]}, "run_times": {"this_property": ["r²SCAN single point with electric field gradients, 2 runs (8 atoms): 13 s (1,456 k-points) and 22 s (2,880 k-points) on 16 vCPUs (AMD EPYC)."]}}